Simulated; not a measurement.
{"material": "amorphous Si₁O₁.₂₂N₀.₅₂ on SiGe", "family": "amorphous insulators on silicon, germanium and other cubic channels", "design": {"channel": "SiGe", "host": "Si", "guest": null, "share": 0.5, "nitrogen": 0.3}, "what": "one periodic stack of amorphous Si₁O₁.₂₂N₀.₅₂ and SiGe(001), with two interfaces", "formula": "Ge44N32O74Si97", "method": "A stack is periodic, with two abrupt interfaces on SiGe(001), and has no native oxide, interlayer, hydrogen or fixed charge. The insulator has just enough extra anions to take the electrons of the faces' cut bonds. The channel is an unstrained, ordered cell of eight atoms, and not a random alloy. The insulator was melted and quenched between the faces by the learned potential PET-MAD, with every mass set to 25 u, under restraints that keep the channel whole, its back bonds free of anions, the anions apart and the film unpolarised. Then r²SCAN relaxed it for up to about eight steps at one k-point, with the channel's inner planes held, and lined up the two sides by the potentials at their atoms. The insulator's edges are medians over 6 cells of the glass alone, which PET-MAD quenched and r²SCAN relaxed. They are from PBE0 with 1/ε∞ of exact exchange, in one snapshot of PET-MAD's zero-point and 300 K vibrations. The channel's edges are HSE06's at r²SCAN's lattice, with the valence edge raised as spin–orbit coupling raises r²SCAN's. The code is our DFT code, but for the channel's lattice and spin–orbit shift and the glass's ε∞, which are VASP's.", "check_against_measurements": {"summary": "This method failed its check, against internal photoemission from one group on 12 channels and photoemission from seven groups on silicon. Between channels, a change in the insulator's conduction edge over the channel's valence edge was 0.68 eV off (root mean square), where 0.5 was allowed and predicting no change gives 0.70. A change of insulator was 0.69 eV off for electrons, against 0.64, and 0.87 for holes, against 0.92. Without silica, both were about twice as far off as predicting no change. Against internal photoemission, the conduction edges of insulators other than silica lay 0.5 eV too low on silicon, on average, and 0.5 eV too high on germanium. Barriers for holes were 0.7 eV too high on average, and Al₂O₃'s and HfO₂'s on silicon 0.9 to 2.3 eV too high. Nine of the alloy channels weren't compared, SiGe among them. The channel's gap, which the barrier for electrons subtracts, is unchecked, as are the density, the permittivity and the bonds.", "properties": {}}, "caveats": ["The potential feels no long-range field, and it sets where the ions near the interface end up, and so the interface's dipole. Melting eight pairs again in r²SCAN moved their mean barriers by up to 0.7 eV, and the standard errors leave that out.", "A stack has a gap if r²SCAN gives it over 0.3 eV at its one k-point. The others are averaged in, and the mean is unsound if they are the majority.", "By our own rule, a cell is partly crystallised if its cations' strongest Bragg peak is over half a perfect crystal's. Glassy ones have 0.15 to 0.4 of it, and some lie between.", "The hybrid's gaps of these glasses can miss those of real films by about 2 eV either way. Silica's is 9.9 eV against a measured 8.9 (Afanas'ev and Stesmans, 2000)."], "this_stack": {"electron_barrier_ev": null, "hole_barrier_ev": null, "r2scan_gap_at_one_k_point_ev": 0.007}, "mean_of_all_stacks": {"electron_barrier_ev": null, "hole_barrier_ev": null, "percent_with_a_gap": 30.0}, "partly_crystallised": false, "strongest_bragg_peak_of_the_cations": 0.17, "mean_atom_of_the_channel_faces": {"bonds_to_insulator_anions": 1.812, "bonds_to_insulator_cations": 0.0, "bonds_along_the_face": 0.0, "share_with_under_four_bonds": 0.188}, "largest_force_left_ev_angstrom": 0.061, "quench_ps": 13.8, "structure_from_learned_potential": {"lattice_angstrom": [[11.106, 0.0, 0.0], [0.0, 11.106, 0.0], [0.0, 0.0, 33.153]], "sites_fractional": [["Si", 0.0521, 0.006, 0.4177], ["Ge", 0.2427, 0.2331, 0.4129], ["Si", 0.0299, 0.5385, 0.422], ["Ge", 0.2484, 0.7372, 0.4324], ["Si", 0.5499, 0.0095, 0.4246], ["Ge", 0.7273, 0.2221, 0.409], ["Si", 0.5416, 0.5405, 0.4196], ["Ge", 0.7501, 0.7593, 0.4121], ["Si", 0.1171, 0.3812, 0.3791], ["Ge", 0.3941, 0.1101, 0.3803], ["Si", 0.1468, 0.8644, 0.3764], ["Ge", 0.3801, 0.6303, 0.3809], ["Si", 0.625, 0.3867, 0.3769], ["Ge", 0.8976, 0.118, 0.3788], ["Si", 0.6229, 0.8832, 0.3725], ["Ge", 0.9023, 0.6415, 0.3744], ["Si", 0.0042, 0.254, 0.3355], ["Ge", 0.257, 0.0012, 0.3354], ["Si", 0.0152, 0.7635, 0.3324], ["Ge", 0.2511, 0.5026, 0.3375], ["Si", 0.5043, 0.2509, 0.3369], ["Ge", 0.7548, 0.0061, 0.3346], ["Si", 0.5, 0.7501, 0.3352], ["Ge", 0.7582, 0.5083, 0.3362], ["Si", 0.1223, 0.125, 0.2931], ["Ge", 0.3778, 0.375, 0.2931], ["Si", 0.1223, 0.625, 0.2931], ["Ge", 0.3778, 0.875, 0.2931], ["Si", 0.6223, 0.125, 0.2931], ["Ge", 0.8778, 0.375, 0.2931], ["Si", 0.6223, 0.625, 0.2931], ["Ge", 0.8778, 0.875, 0.2931], ["Si", 0.0027, 0.0, 0.2512], ["Ge", 0.2472, 0.25, 0.2512], ["Si", 0.0027, 0.5, 0.2512], ["Ge", 0.2472, 0.75, 0.2512], ["Si", 0.5027, 0.0, 0.2512], ["Ge", 0.7472, 0.25, 0.2512], ["Si", 0.5027, 0.5, 0.2512], ["Ge", 0.7472, 0.75, 0.2512], ["Si", 0.1223, 0.375, 0.2094], ["Ge", 0.3778, 0.125, 0.2094], ["Si", 0.1223, 0.875, 0.2094], ["Ge", 0.3778, 0.625, 0.2094], ["Si", 0.6223, 0.375, 0.2094], ["Ge", 0.8778, 0.125, 0.2094], ["Si", 0.6223, 0.875, 0.2094], ["Ge", 0.8778, 0.625, 0.2094], ["Si", 0.0027, 0.25, 0.1675], ["Ge", 0.2472, 0.0, 0.1675], ["Si", 0.0027, 0.75, 0.1675], ["Ge", 0.2472, 0.5, 0.1675], ["Si", 0.5027, 0.25, 0.1675], ["Ge", 0.7472, 0.0, 0.1675], ["Si", 0.5027, 0.75, 0.1675], ["Ge", 0.7472, 0.5, 0.1675], ["Si", 0.1223, 0.125, 0.1256], ["Ge", 0.3778, 0.375, 0.1256], ["Si", 0.1223, 0.625, 0.1256], ["Ge", 0.3778, 0.875, 0.1256], ["Si", 0.6223, 0.125, 0.1256], ["Ge", 0.8778, 0.375, 0.1256], ["Si", 0.6223, 0.625, 0.1256], ["Ge", 0.8778, 0.875, 0.1256], ["Si", 0.0057, 0.9987, 0.0838], ["Ge", 0.2496, 0.2459, 0.083], ["Si", 0.999, 0.5039, 0.0825], ["Ge", 0.2431, 0.7486, 0.0829], ["Si", 0.5029, 0.0034, 0.0845], ["Ge", 0.7449, 0.2526, 0.0824], ["Si", 0.5006, 0.5038, 0.0832], ["Ge", 0.7494, 0.7453, 0.0831], ["Si", 0.1156, 0.3708, 0.0435], ["Ge", 0.382, 0.1197, 0.0401], ["Si", 0.1204, 0.8716, 0.0399], ["Ge", 0.3655, 0.6205, 0.0406], ["Si", 0.627, 0.3872, 0.0409], ["Ge", 0.8834, 0.1273, 0.0435], ["Si", 0.6252, 0.8803, 0.0453], ["Ge", 0.8729, 0.6192, 0.0371], ["Si", 0.0293, 0.2227, 0.0023], ["Ge", 0.2397, 0.004, 0.996], ["Si", 0.9773, 0.7692, 0.9986], ["Ge", 0.2481, 0.4689, 0.9967], ["Si", 0.483, 0.2777, 0.005], ["Ge", 0.7756, 0.9828, 0.0027], ["Si", 0.4894, 0.7655, 0.0086], ["Ge", 0.7755, 0.4655, 0.9899], ["O", 0.7191, 0.4058, 0.7622], ["N", 0.4215, 0.3148, 0.581], ["N", 0.0212, 0.487, 0.5132], ["O", 0.6804, 0.9252, 0.5287], ["Si", 0.9197, 0.2664, 0.6627], ["Si", 0.3293, 0.7527, 0.8021], ["Si", 0.9955, 0.7112, 0.9104], ["N", 0.219, 0.4604, 0.9416], ["Si", 0.7481, 0.0893, 0.9121], ["O", 0.6516, 0.317, 0.5662], ["O", 0.561, 0.1175, 0.5433], ["Si", 0.4629, 0.151, 0.7814], ["O", 0.0484, 0.7859, 0.8057], ["O", 0.5475, 0.238, 0.9634], ["O", 0.0191, 0.1651, 0.6481], ["Si", 0.0139, 0.3632, 0.5434], ["N", 0.715, 0.0252, 0.7434], ["N", 0.5903, 0.1031, 0.6753], ["Si", 0.2552, 0.0866, 0.906], ["N", 0.9418, 0.9517, 0.524], ["O", 0.8824, 0.873, 0.9843], ["O", 0.1382, 0.1152, 0.4349], ["Si", 0.1233, 0.0966, 0.6244], ["Si", 0.7477, 0.6146, 0.9014], ["O", 0.1869, 0.653, 0.5373], ["Si", 0.659, 0.2016, 0.8414], ["O", 0.8775, 0.371, 0.5593], ["Si", 0.9062, 0.8534, 0.4844], ["O", 0.2382, 0.6844, 0.8338], ["O", 0.8326, 0.1836, 0.6932], ["Si", 0.893, 0.5667, 0.4945], ["O", 0.7491, 0.5087, 0.6322], ["O", 0.1078, 0.0182, 0.816], ["O", 0.1308, 0.1237, 0.9923], ["N", 0.6017, 0.6739, 0.8957], ["O", 0.4592, 0.36, 0.8999], ["O", 0.2681, 0.4661, 0.8725], ["O", 0.7317, 0.7532, 0.6301], ["O", 0.9934, 0.9104, 0.4496], ["N", 0.0455, 0.5928, 0.8753], ["Si", 0.5177, 0.0164, 0.6382], ["N", 0.8024, 0.1311, 0.5592], ["Si", 0.2581, 0.6723, 0.7118], ["O", 0.3764, 0.1612, 0.917], ["Si", 0.6705, 0.0356, 0.5602], ["O", 0.0504, 0.783, 0.5756], ["O", 0.9308, 0.7116, 0.498], ["O", 0.1901, 0.3225, 0.7307], ["O", 0.65, 0.6373, 0.4257], ["N", 0.7046, 0.5311, 0.9437], ["O", 0.9275, 0.9916, 0.7718], ["O", 0.0766, 0.8059, 0.8848], ["Si", 0.8166, 0.0897, 0.7757], ["O", 0.453, 0.7456, 0.8305], ["O", 0.524, 0.2041, 0.8227], ["Si", 0.5998, 0.5737, 0.5065], ["O", 0.3682, 0.3608, 0.9942], ["O", 0.2799, 0.4636, 0.5032], ["O", 0.2356, 0.8059, 0.6923], ["Si", 0.374, 0.8697, 0.9309], ["O", 0.129, 0.1619, 0.9059], ["O", 0.984, 0.273, 0.9593], ["N", 0.504, 0.4911, 0.6301], ["N", 0.0029, 0.4003, 0.6724], ["N", 0.2592, 0.9698, 0.9407], ["O", 0.8956, 0.9062, 0.8422], ["Si", 0.6268, 0.4776, 0.6591], ["Si", 0.5359, 0.6523, 0.72], ["N", 0.1366, 0.5743, 0.7019], ["N", 0.3912, 0.6199, 0.6905], ["Si", 0.1535, 0.4103, 0.697], ["O", 0.4377, 0.5434, 0.9404], ["N", 0.9354, 0.44, 0.8069], ["N", 0.2666, 0.7811, 0.6091], ["N", 0.5616, 0.7886, 0.7398], ["Si", 0.1622, 0.5565, 0.5021], ["Si", 0.105, 0.7192, 0.845], ["O", 0.3383, 0.3299, 0.4428], ["N", 0.0171, 0.3737, 0.8882], ["N", 0.2492, 0.4199, 0.6536], ["Si", 0.5059, 0.2298, 0.9162], ["O", 0.2844, 0.027, 0.8632], ["Si", 0.7538, 0.8947, 0.6282], ["Si", 0.6098, 0.911, 0.7638], ["Si", 0.354, 0.4534, 0.9131], ["O", 0.7313, 0.0629, 0.9596], ["O", 0.5852, 0.7196, 0.5049], ["O", 0.1226, 0.3706, 0.5758], ["O", 0.8814, 0.1531, 0.9024], ["O", 0.8696, 0.9113, 0.6002], ["O", 0.1832, 0.9833, 0.6455], ["O", 0.7344, 0.3216, 0.8328], ["Si", 0.569, 0.6029, 0.9412], ["O", 0.4742, 0.301, 0.5055], ["O", 0.5047, 0.0122, 0.7743], ["O", 0.9033, 0.515, 0.448], ["Si", 0.1677, 0.6945, 0.5864], ["Si", 0.1369, 0.4694, 0.8965], ["O", 0.7306, 0.9599, 0.8894], ["N", 0.6373, 0.9729, 0.6067], ["O", 0.3015, 0.6883, 0.7596], ["Si", 0.3658, 0.2216, 0.6182], ["Si", 0.9828, 0.9028, 0.5716], ["N", 0.6095, 0.36, 0.6905], ["O", 0.2961, 0.8927, 0.7981], ["N", 0.3143, 0.5402, 0.5952], ["Si", 0.8213, 0.354, 0.7928], ["N", 0.6375, 0.1251, 0.4364], ["O", 0.7845, 0.9549, 0.6707], ["Si", 0.2537, 0.0212, 0.8154], ["N", 0.5096, 0.5046, 0.4688], ["Si", 0.7555, 0.9481, 0.8411], ["O", 0.0146, 0.2188, 0.5261], ["Si", 0.7332, 0.0716, 0.6951], ["Si", 0.5258, 0.2573, 0.5486], ["Si", 0.5216, 0.2329, 0.6928], ["O", 0.3584, 0.7399, 0.9069], ["O", 0.0378, 0.7077, 0.9575], ["N", 0.7663, 0.8402, 0.4619], ["N", 0.1415, 0.6045, 0.4513], ["O", 0.2251, 0.1897, 0.6105], ["Si", 0.7668, 0.6378, 0.6572], ["O", 0.4101, 0.8513, 0.9789], ["Si", 0.366, 0.53, 0.6495], ["Si", 0.9379, 0.4713, 0.8543], ["O", 0.7495, 0.548, 0.5068], ["Si", 0.6356, 0.8494, 0.49], ["O", 0.488, 0.9012, 0.8999], ["O", 0.8505, 0.7179, 0.91], ["O", 0.6735, 0.8709, 0.8096], ["Si", 0.1847, 0.4636, 0.6084], ["N", 0.7484, 0.0895, 0.8228], ["O", 0.5308, 0.5237, 0.5467], ["O", 0.9068, 0.6464, 0.6709], ["Si", 0.4837, 0.7637, 0.8779], ["O", 0.8643, 0.2261, 0.7721], ["O", 0.4362, 0.0972, 0.6083], ["N", 0.65, 0.6054, 0.6884], ["O", 0.5306, 0.9181, 0.4634], ["Si", 0.7852, 0.2769, 0.5794], ["N", 0.5058, 0.254, 0.7449], ["O", 0.3188, 0.1311, 0.7921], ["O", 0.401, 0.2434, 0.6653], ["Si", 0.28, 0.8664, 0.6491], ["Si", 0.4471, 0.471, 0.5834], ["O", 0.8198, 0.2776, 0.6262], ["N", 0.6346, 0.1808, 0.893], ["Si", 0.9976, 0.9261, 0.808], ["O", 0.421, 0.9187, 0.6555], ["O", 0.5244, 0.526, 0.7492], ["Si", 0.9435, 0.0996, 0.5416], ["Si", 0.5888, 0.3955, 0.7414], ["O", 0.5785, 0.6892, 0.9802], ["O", 0.0459, 0.0438, 0.5807], ["Si", 0.025, 0.5619, 0.664], ["Si", 0.0011, 0.2346, 0.9117], ["O", 0.8094, 0.5264, 0.87], ["Si", 0.3958, 0.4002, 0.4809], ["N", 0.0885, 0.5827, 0.6159]]}, "structure_after_r2scan": {"lattice_angstrom": [[11.106, 0.0, 0.0], [0.0, 11.106, 0.0], [0.0, 0.0, 33.153]], "sites_fractional": [["Si", 0.0471, 0.0029, 0.4177], ["Ge", 0.235, 0.2317, 0.4132], ["Si", 0.0204, 0.5379, 0.4226], ["Ge", 0.2425, 0.7371, 0.4363], ["Si", 0.5433, 0.0061, 0.4226], ["Ge", 0.7241, 0.2204, 0.4086], ["Si", 0.5344, 0.5383, 0.4196], ["Ge", 0.7436, 0.7568, 0.4121], ["Si", 0.1115, 0.3798, 0.3798], ["Ge", 0.3877, 0.1112, 0.3804], ["Si", 0.1456, 0.8606, 0.3773], ["Ge", 0.3728, 0.6316, 0.3815], ["Si", 0.6218, 0.3854, 0.3769], ["Ge", 0.8954, 0.1155, 0.3785], ["Si", 0.6202, 0.8795, 0.3714], ["Ge", 0.8979, 0.6435, 0.375], ["Si", 0.0023, 0.2523, 0.3354], ["Ge", 0.2534, 0.9986, 0.3354], ["Si", 0.0138, 0.7632, 0.3327], ["Ge", 0.2486, 0.501, 0.338], ["Si", 0.5021, 0.2491, 0.3369], ["Ge", 0.7525, 0.004, 0.3344], ["Si", 0.4962, 0.7468, 0.335], ["Ge", 0.7562, 0.5073, 0.3365], ["Si", 0.1223, 0.125, 0.2931], ["Ge", 0.3778, 0.375, 0.2931], ["Si", 0.1223, 0.625, 0.2931], ["Ge", 0.3778, 0.875, 0.2931], ["Si", 0.6223, 0.125, 0.2931], ["Ge", 0.8778, 0.375, 0.2931], ["Si", 0.6223, 0.625, 0.2931], ["Ge", 0.8778, 0.875, 0.2931], ["Si", 0.0027, 0.0, 0.2512], ["Ge", 0.2472, 0.25, 0.2512], ["Si", 0.0027, 0.5, 0.2512], ["Ge", 0.2472, 0.75, 0.2512], ["Si", 0.5027, 0.0, 0.2512], ["Ge", 0.7472, 0.25, 0.2512], ["Si", 0.5027, 0.5, 0.2512], ["Ge", 0.7472, 0.75, 0.2512], ["Si", 0.1223, 0.375, 0.2094], ["Ge", 0.3778, 0.125, 0.2094], ["Si", 0.1223, 0.875, 0.2094], ["Ge", 0.3778, 0.625, 0.2094], ["Si", 0.6223, 0.375, 0.2094], ["Ge", 0.8778, 0.125, 0.2094], ["Si", 0.6223, 0.875, 0.2094], ["Ge", 0.8778, 0.625, 0.2094], ["Si", 0.0027, 0.25, 0.1675], ["Ge", 0.2472, 0.0, 0.1675], ["Si", 0.0027, 0.75, 0.1675], ["Ge", 0.2472, 0.5, 0.1675], ["Si", 0.5027, 0.25, 0.1675], ["Ge", 0.7472, 0.0, 0.1675], ["Si", 0.5027, 0.75, 0.1675], ["Ge", 0.7472, 0.5, 0.1675], ["Si", 0.1223, 0.125, 0.1256], ["Ge", 0.3778, 0.375, 0.1256], ["Si", 0.1223, 0.625, 0.1256], ["Ge", 0.3778, 0.875, 0.1256], ["Si", 0.6223, 0.125, 0.1256], ["Ge", 0.8778, 0.375, 0.1256], ["Si", 0.6223, 0.625, 0.1256], ["Ge", 0.8778, 0.875, 0.1256], ["Si", 0.0031, 0.9993, 0.0839], ["Ge", 0.2484, 0.2458, 0.0833], ["Si", 0.9985, 0.5012, 0.0831], ["Ge", 0.2412, 0.7498, 0.0834], ["Si", 0.5019, 0.0028, 0.0845], ["Ge", 0.7463, 0.2514, 0.083], ["Si", 0.4957, 0.5067, 0.0834], ["Ge", 0.7465, 0.7471, 0.0835], ["Si", 0.1111, 0.3668, 0.0437], ["Ge", 0.3768, 0.1158, 0.0402], ["Si", 0.117, 0.8711, 0.0399], ["Ge", 0.3572, 0.619, 0.0402], ["Si", 0.6146, 0.3779, 0.0423], ["Ge", 0.8775, 0.1228, 0.0427], ["Si", 0.6202, 0.8772, 0.0444], ["Ge", 0.8768, 0.6244, 0.0382], ["Si", 0.023, 0.22, 0.0024], ["Ge", 0.2325, 0.0035, 0.9964], ["Si", 0.9745, 0.7726, 0.9979], ["Ge", 0.24, 0.4656, 0.9969], ["Si", 0.4719, 0.2726, 0.0043], ["Ge", 0.7673, 0.9796, 0.0022], ["Si", 0.4833, 0.7608, 0.0087], ["Ge", 0.7315, 0.5062, 0.9978], ["O", 0.7022, 0.402, 0.7609], ["N", 0.4008, 0.3158, 0.5814], ["N", 0.0082, 0.4842, 0.5137], ["O", 0.6665, 0.9266, 0.5273], ["Si", 0.9067, 0.2655, 0.6638], ["Si", 0.3164, 0.7466, 0.8029], ["Si", 0.9846, 0.7051, 0.9105], ["N", 0.2065, 0.4555, 0.9419], ["Si", 0.7345, 0.0849, 0.9116], ["O", 0.6324, 0.3134, 0.57], ["O", 0.5442, 0.1173, 0.5425], ["Si", 0.4446, 0.1457, 0.7811], ["O", 0.0317, 0.7771, 0.8056], ["O", 0.5368, 0.2321, 0.9631], ["O", 0.0094, 0.1638, 0.6519], ["Si", 0.9954, 0.3608, 0.5441], ["N", 0.7016, 0.0179, 0.7421], ["N", 0.5756, 0.1017, 0.6747], ["Si", 0.2428, 0.0836, 0.9064], ["N", 0.9319, 0.9506, 0.524], ["O", 0.8758, 0.8713, 0.9834], ["O", 0.1328, 0.1121, 0.4351], ["Si", 0.1063, 0.0925, 0.6258], ["Si", 0.7365, 0.608, 0.9023], ["O", 0.1729, 0.6495, 0.5382], ["Si", 0.6419, 0.1951, 0.8406], ["O", 0.8559, 0.3695, 0.5569], ["Si", 0.8968, 0.8524, 0.4845], ["O", 0.2254, 0.6815, 0.8354], ["O", 0.8148, 0.1863, 0.6934], ["Si", 0.8806, 0.5656, 0.495], ["O", 0.7298, 0.5096, 0.6331], ["O", 0.0932, 0.0067, 0.8171], ["O", 0.1282, 0.1262, 0.9916], ["N", 0.5904, 0.667, 0.8963], ["O", 0.4501, 0.3589, 0.9007], ["O", 0.2554, 0.459, 0.8725], ["O", 0.7053, 0.7551, 0.6352], ["O", 0.9855, 0.9082, 0.4494], ["N", 0.0324, 0.5862, 0.8755], ["Si", 0.5029, 0.0164, 0.6376], ["N", 0.7847, 0.129, 0.5589], ["Si", 0.2398, 0.6699, 0.713], ["O", 0.3612, 0.1626, 0.9175], ["Si", 0.653, 0.0345, 0.5596], ["O", 0.0559, 0.7937, 0.5779], ["O", 0.9204, 0.7103, 0.4985], ["O", 0.1748, 0.3263, 0.7324], ["O", 0.6429, 0.6345, 0.4243], ["N", 0.692, 0.5219, 0.945], ["O", 0.9133, 0.9865, 0.772], ["O", 0.0616, 0.8014, 0.8844], ["Si", 0.8012, 0.0838, 0.775], ["O", 0.4413, 0.7354, 0.8306], ["O", 0.5057, 0.1945, 0.8231], ["Si", 0.5865, 0.5735, 0.5071], ["O", 0.3611, 0.3594, 0.9931], ["O", 0.2675, 0.4611, 0.5037], ["O", 0.2219, 0.8049, 0.6938], ["Si", 0.3655, 0.8659, 0.9303], ["O", 0.1149, 0.1559, 0.9074], ["O", 0.9699, 0.27, 0.9601], ["N", 0.4848, 0.4936, 0.6302], ["N", 0.9867, 0.4009, 0.6736], ["N", 0.2528, 0.9668, 0.9411], ["O", 0.8782, 0.8975, 0.8417], ["Si", 0.6072, 0.4761, 0.6595], ["Si", 0.5158, 0.646, 0.7213], ["N", 0.1183, 0.5747, 0.7024], ["N", 0.3723, 0.6164, 0.6916], ["Si", 0.135, 0.4116, 0.6981], ["O", 0.423, 0.5414, 0.9407], ["N", 0.9161, 0.4348, 0.8071], ["N", 0.2615, 0.7739, 0.6108], ["N", 0.5394, 0.7823, 0.7418], ["Si", 0.1491, 0.5529, 0.5029], ["Si", 0.0906, 0.7132, 0.8449], ["O", 0.3307, 0.3293, 0.4428], ["N", 0.0053, 0.3668, 0.8883], ["N", 0.2313, 0.417, 0.6545], ["Si", 0.4935, 0.2264, 0.9159], ["O", 0.2714, 0.0248, 0.8635], ["Si", 0.737, 0.8927, 0.6272], ["Si", 0.5936, 0.9076, 0.7634], ["Si", 0.3411, 0.4487, 0.9133], ["O", 0.7195, 0.0588, 0.9594], ["O", 0.5736, 0.7192, 0.5039], ["O", 0.0993, 0.3679, 0.5783], ["O", 0.8682, 0.1487, 0.9027], ["O", 0.8473, 0.8872, 0.5961], ["O", 0.1658, 0.9746, 0.6444], ["O", 0.7133, 0.317, 0.8313], ["Si", 0.5552, 0.5962, 0.941], ["O", 0.4629, 0.3031, 0.5066], ["O", 0.4883, 0.0085, 0.7726], ["O", 0.893, 0.5158, 0.4482], ["Si", 0.1591, 0.6875, 0.5877], ["Si", 0.1244, 0.4629, 0.8965], ["O", 0.7169, 0.9549, 0.8893], ["N", 0.6198, 0.9698, 0.6056], ["O", 0.2824, 0.683, 0.7608], ["Si", 0.3475, 0.2195, 0.6185], ["Si", 0.9686, 0.8987, 0.5717], ["N", 0.5871, 0.3576, 0.69], ["O", 0.2858, 0.8871, 0.7996], ["N", 0.2926, 0.5412, 0.5965], ["Si", 0.8025, 0.3492, 0.7921], ["N", 0.6313, 0.1217, 0.4336], ["O", 0.7785, 0.9644, 0.6668], ["Si", 0.2387, 0.015, 0.8158], ["N", 0.4985, 0.5047, 0.4687], ["Si", 0.7393, 0.9432, 0.8407], ["O", 0.9991, 0.2163, 0.5272], ["Si", 0.7191, 0.0713, 0.6942], ["Si", 0.5084, 0.2562, 0.5502], ["Si", 0.5027, 0.2286, 0.6929], ["O", 0.3475, 0.735, 0.9071], ["O", 0.0296, 0.7049, 0.9573], ["N", 0.7572, 0.8386, 0.4616], ["N", 0.1304, 0.6033, 0.4524], ["O", 0.2083, 0.1824, 0.61], ["Si", 0.7463, 0.6366, 0.6594], ["O", 0.4101, 0.8451, 0.9772], ["Si", 0.3471, 0.5269, 0.6506], ["Si", 0.9233, 0.4619, 0.8546], ["O", 0.7363, 0.5475, 0.5069], ["Si", 0.6253, 0.8485, 0.489], ["O", 0.4774, 0.8957, 0.8982], ["O", 0.8393, 0.7094, 0.9117], ["O", 0.6556, 0.8674, 0.8093], ["Si", 0.1621, 0.4613, 0.6104], ["N", 0.7337, 0.0844, 0.8224], ["O", 0.5136, 0.5252, 0.5471], ["O", 0.8868, 0.646, 0.6724], ["Si", 0.4717, 0.7571, 0.8775], ["O", 0.8464, 0.2211, 0.7716], ["O", 0.4225, 0.0982, 0.6076], ["N", 0.6305, 0.6002, 0.6903], ["O", 0.5217, 0.9151, 0.4611], ["Si", 0.7691, 0.2745, 0.5795], ["N", 0.4882, 0.2493, 0.745], ["O", 0.3005, 0.1247, 0.7916], ["O", 0.3805, 0.2365, 0.6659], ["Si", 0.2676, 0.8643, 0.651], ["Si", 0.4279, 0.4726, 0.5836], ["O", 0.8146, 0.2758, 0.6252], ["N", 0.6205, 0.1756, 0.8925], ["Si", 0.9813, 0.918, 0.8079], ["O", 0.4055, 0.9207, 0.6561], ["O", 0.5035, 0.52, 0.7503], ["Si", 0.9271, 0.0973, 0.5426], ["Si", 0.5699, 0.3908, 0.7413], ["O", 0.5724, 0.6744, 0.9824], ["O", 0.0212, 0.0425, 0.5836], ["Si", 0.0054, 0.5625, 0.6652], ["Si", 0.9875, 0.2295, 0.9124], ["O", 0.7962, 0.5144, 0.8726], ["Si", 0.385, 0.4003, 0.4814], ["N", 0.0692, 0.5832, 0.6168]]}, "definitions": "The barrier for holes is the channel's valence edge less the insulator's, and that for electrons is the insulator's conduction edge less the channel's. By our own rule, the glass's valence edge passes over one filled level for every 20 anions, which in oxides usually puts it 0.2 to 0.7 eV under the highest, and with nitrogen can put it further. Its conduction edge passes over up to as many empty levels that are spread over fewer than ten atoms.", "notes_on_the_results": {"why_null": "Most of this design's stacks have no gap, so charge can cross their interfaces and pin the line-up. The mean barriers are left null, as are those of each stack with no gap."}, "run_times": ["r²SCAN and HSE06 on the channel's crystal in our DFT code (8 atoms): 40 s on 16 vCPUs (AMD EPYC).", "melt, quench and vibrations of the glass with PET-MAD, 6 runs (118 atoms): 2,823 to 2,901 s each on 4 vCPUs (AMD EPYC).", "r²SCAN relaxation of the glass in our DFT code, 6 runs (118 atoms): 81 to 374 s each on 16 vCPUs (AMD EPYC, Intel Xeon).", "levels of the glass in our DFT code, once with HSE06 and twice with dielectric-dependent PBE0, 6 runs (118 atoms): 159 to 203 s each on 16 vCPUs (AMD EPYC).", "melt and quench of the insulator on the channel with PET-MAD, 10 runs (247 atoms): 630 to 1,449 s each on 16 vCPUs (AMD EPYC, Intel Xeon).", "r²SCAN relaxation of the stack in our DFT code, 10 runs (247 atoms): 194 to 382 s each on 16 vCPUs (AMD EPYC, Intel Xeon)."]}